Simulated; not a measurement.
{"formula": "CeCo2As2", "space_group": "I4/mmm", "property": "magnetic ground state among collinear orders", "method": {"name": "r²SCAN", "program": "dft", "known_error": "On compounds of Ce, Yb and the actinides in our tests, it told rightly whether a magnet has a net moment or is an antiferromagnet in 29 of 41, and gave moments to 30 of 43 that have no magnetic order."}, "notes": ["The moments are spins alone, and a site's is that within a sphere whose radius is about 0.4 of its atom's shortest bond.", "Moments that are too large can reverse the polarisation's sign, as they do in iron.", "A real form can lie above another if it is made at high pressure or temperature. DFT can also misrank two forms, as r²SCAN puts rutile above anatase, and hcp Co above bcc.", "r²SCAN leaves the 4f electron of trivalent Ce at the Fermi level, which can make an insulator a metal. A partly filled 4f shell has several states in r²SCAN, and a calculation can end in one that is up to 0.1 eV per atom above the lowest. r²SCAN puts the magnetic metals Cr, Fe and Co too low in energy beside many of their compounds, so one that has been made can seem unstable, most of all where that element is among its competing phases.", "In our tests r²SCAN made most magnetic metals' net moments too large, a few by over half. A weak moment can be several times too large, and even a large one may not be real.", "The moment on Ce is the spin alone, without the orbital moment, which opposes the spin and is usually larger."], "caution": "Some of these results are doubtful; see the notes after them.", "structure": {"cell": {"a": 4.065, "c": 10.032}, "sites": [["Ce", "2a", 0, 0, 0], ["Co", "4d", 0, 0.5, 0.25], ["As", "4e", 0, 0, 0.3641]], "relaxed_in": "r²SCAN", "starting_structure": "a calculated one from the Materials Project"}, "values": {"magnetic_order": "ferrimagnetic", "kind_of_order_is_decided_in_this_method": false, "net_moment_μB_per_formula_unit": 1.46, "magnetisation_T": 0.2, "site_moments_μB": {"Ce": -0.83, "Co": 1.19, "As": 0.03}, "spin_polarisation_at_fermi_level_percent": -33, "list_of_orders": [{"order": "the ground state's order (spins opposed in none of the Co–Co pairs at 2.87 Å, none at 5.02 Å and all of the Ce–Co pairs at 3.23 Å)", "energy_meV_per_magnetic_atom": 0}, {"order": "spins opposed in none of the Co–Co pairs at 2.87 Å, all at 5.02 Å and half of the Ce–Co pairs at 3.23 Å", "energy_meV_per_magnetic_atom": 6.7}, {"order": "spins opposed in half of the Co–Co pairs at 2.87 Å, half at 5.02 Å and 3/4 of the Ce–Co pairs at 3.23 Å", "energy_meV_per_magnetic_atom": 63}, {"order": "spins opposed in all of the Co–Co pairs at 2.87 Å, none at 5.02 Å and half of the Ce–Co pairs at 3.23 Å (0.8 μB on Co)", "energy_meV_per_magnetic_atom": 136}]}, "measured": ["Measured: saturation moment per atom 0.2 μB (single crystal, 2 K, magnetization against field)."], "ground_state": {"method": "r²SCAN", "program": "dft", "energy_above_hull_meV_per_atom": 41}, "notes_on_the_results": {"notes": ["By their coarse meshes of k-points, the list's energies can be several meV off.", "The polarisation is averaged over about 0.1 eV, and is negative since it favours the minority spin.", "Another structure of this formula, one built by analogy with a form of ThCo₂As₂, in space group P4/nmm, lies 18 meV per atom below the crystal.", "The magnetic order is undecided, since the lowest states are too close to rank with confidence. One of them has opposed spins and no net moment, and the values are for another. Spins are parallel out to 2.87 Å, and opposed in all of the Ce–Co pairs at 3.23 Å and in none of the Ce–Ce pairs at 4.06 Å.", "This is the lowest state found from ten collinear starts. The list's distances and energies, per Ce or Co atom, are from rougher runs with fewer k-points, on the structure relaxed from parallel spins. Some spins of a parallel start turned over by themselves, so there is no relaxed parallel state to compare with. The list leaves out further states, from +73 up.", "It isn't a half-metal: the minority spin has a gap of 0.07 eV, but the Fermi level lies 0.14 eV above it."]}}